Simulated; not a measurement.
{"formula": "SeS", "space_group": "P1", "property": "electronic permittivity and Born charges", "method": {"name": "HSE06 perturbation theory, with the ions held, on the structure from r²SCAN+rVV10", "program": "dft", "known_error": "In our tests of HSE06 on 19 crystals without moments, the electronic permittivity was typically 2% from the measured one, and at worst 35% too low."}, "notes": ["The indices and the reflectance, at normal incidence, hold well below the gap and above the vibrations, and the polarisability is by Clausius and Mossotti's relation. A single permittivity is a mean over directions, and the single index and the reflectance follow from the mean electronic permittivity. The principal indices are listed lowest first, and the birefringence is their spread.", "Tensors have x along a and y in the plane of a and b, and a Born tensor is that of the atom at its site's listed position, with a row for each direction of the field. An element's sites are numbered in the structure's order.", "The structure's stability wasn't tested in HSE06.", "The remaining notes are on the crystal's structure and ground state.", "The gap in r²SCAN+rVV10 is typically 20 to 30% too narrow, by our tests."], "values": {"electronic_permittivity": 6.52, "refractive_index": 2.55, "principal_refractive_indices": [2.205, 2.356, 3.027], "birefringence": 0.821, "reflectance_below_the_gap": 0.191, "electronic_polarisability_Å3_per_formula_unit": 7.96, "electronic_permittivity_tensor": [[5.52, -0.15, 0.01], [-0.15, 4.9, 0.01], [0.01, 0.01, 9.16]], "born_charges_e": [{"site": "Se1", "mean": 0.31, "tensor": [[0.96, 0.15, 0.1], [0.17, -0.42, 0.34], [0.22, 0.65, 0.4]]}, {"site": "Se2", "mean": 0.37, "tensor": [[0.83, 0, -0.01], [0.01, -0.21, 0.32], [0.05, 0.54, 0.5]]}, {"site": "Se3", "mean": 0.2, "tensor": [[-0.31, -0.42, -0.27], [-0.47, 0.69, -0.23], [-0.37, -0.48, 0.2]]}, {"site": "S1", "mean": -0.31, "tensor": [[-0.53, 0.02, 0.24], [0.17, 0, -0.2], [0.05, -0.23, -0.41]]}, {"site": "S2", "mean": -0.41, "tensor": [[-0.51, 0.3, 0.25], [0.32, -0.18, -0.07], [0.21, -0.16, -0.55]]}, {"site": "S3", "mean": -0.16, "tensor": [[-0.45, -0.05, -0.31], [-0.19, 0.11, -0.16], [-0.16, -0.33, -0.15]]}]}, "structure": {"cell": {"a": 4.273, "b": 4.34, "c": 9.434, "alpha": 89.98, "beta": 90.27, "gamma": 118.15}, "sites": [["Se", "1a", 0, 0, 0], ["Se", "1a", 0.0042, 0.0058, 0.5108], ["Se", "1a", 0.7728, 0.2282, 0.1783], ["S", "1a", 0.5772, 0.8123, 0.8314], ["S", "1a", 0.5829, 0.811, 0.3437], ["S", "1a", 0.7697, 0.1977, 0.6795]], "relaxed_in": "r²SCAN+rVV10", "starting_structure": "a guess, made by putting other elements into another crystal's structure, and relaxing or resizing it with learned potentials"}, "ground_state": {"method": "r²SCAN+rVV10", "program": "dft", "energy_above_hull_meV_per_atom": 42, "magnetic_order": "none"}, "run_times": {"this_property": ["HSE06 single point (6 atoms, 32 k-points): 23 s on 16 vCPUs (Intel Xeon).", "HSE06 DFPT permittivity and Born charges with their ground state (6 atoms, 32 k-points, 192-point k-mesh for the field's response in a reduced basis, 256-point k-mesh for the sum of the electric susceptibility, 18-point k-mesh for the exact exchange in that response): 32 min on 32 vCPUs (Intel Xeon).", "Together these used 17 vCPU-hours."]}}